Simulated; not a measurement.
{"formula": "Ba3SrMg2Si4O14", "space_group": "Cm", "property": "Seebeck coefficient against doping and temperature", "of": {"carriers": "holes"}, "method": {"name": "Boltzmann equation at a constant relaxation time, on HSE06's bands with spin–orbit coupling, as our own script fitted them to its levels and r²SCAN's", "program": "The DFT code and BoltzTraP2 26.3.1", "known_error": "In our only tests with gaps over 1 eV in r²SCAN, on three oxides and TiCoSb, whose gaps reach 2.2 eV, it fell short of all 14 measured coefficients, typically by a third. Our checks add no k-points between the lines that a note describes, so a value can occasionally be off by several times what they show, above all where many bands cross near an edge, as in a supercell."}, "notes": ["Each mass is that of one parabolic band with as many holes and the same conductivity or Seebeck coefficient.", "The values without an axis are for grains of all orientations side by side. In so low a symmetry the axes are the conductivity's principal ones, which are found anew at each doping and temperature.", "While one sign of carrier conducts, the coefficient depends on how the relaxation time changes with energy, and not on its length. The second set of values has scattering in proportion to the density of states, which in doped crystals missed measurements by more, nearly always falling short, and sometimes had the wrong sign.", "Doping only moves the Fermi level in the static crystal's bands, which is crude at 10²¹ per cm³. Phonon drag and polarons are left out, and whether the crystal can be so doped or so heated isn't calculated.", "The remaining notes are on the crystal's structure and ground state.", "The gap in r²SCAN is typically 20 to 30% too narrow, by our tests."], "caution": "Some of these results are doubtful; see the notes after them.", "structure": {"cell": {"a": 11.496, "b": 11.617, "c": 5.345, "beta": 90.53}, "sites": [["Ba", "2a", 0, 0, 0], ["Ba", "4b", 0.1613, 0.3345, 0.9776], ["Sr", "2a", 0.3289, 0, 0.9949], ["Mg", "4b", 0.413, 0.2492, 0.4835], ["Si", "2a", 0.5185, 0, 0.4359], ["Si", "2a", 0.7974, 0, 0.4444], ["Si", "4b", 0.1694, 0.1354, 0.5338], ["O", "2a", 0.1695, 0, 0.6394], ["O", "2a", 0.5114, 0, 0.7358], ["O", "2a", 0.6583, 0, 0.3515], ["O", "2a", 0.8015, 0, 0.7447], ["O", "4b", 0.0522, 0.191, 0.6547], ["O", "4b", 0.173, 0.1354, 0.2332], ["O", "4b", 0.2819, 0.191, 0.6767], ["O", "4b", 0.3521, 0.3863, 0.3103], ["O", "4b", 0.4649, 0.1132, 0.2949]], "relaxed_in": "r²SCAN", "starting_structure": "a calculated one from the Materials Project"}, "values": {"net_doping_per_cm3": [1e+18, 1e+19, 1e+20, 1e+21], "seebeck_coefficient_microvolt_per_K": {"300 K": [754, 556, 358, 168], "600 K": [822, 623, 425, 228], "900 K": [858, 660, 461, 263]}, "seebeck_coefficient_with_scattering_by_density_of_states_microvolt_per_K": {"300 K": [696, 498, 303, 128], "600 K": [784, 586, 388, 194], "900 K": [829, 631, 432, 236]}, "seebeck_coefficient_by_axis_microvolt_per_K": {"best conducting": {"300 K": [754, 556, 358, 164], "600 K": [813, 614, 416, 218], "900 K": [848, 649, 451, 252]}, "second": {"300 K": [731, 532, 337, null], "600 K": [null, null, null, null], "900 K": [null, null, null, null]}, "third": {"300 K": [784, 586, 390, 208], "600 K": [null, null, null, null], "900 K": [null, null, null, null]}}, "conductivity_over_relaxation_time_1e18_per_ohm_m_s": {"300 K": [0.0039, 0.039, 0.39, 3.5], "600 K": [0.0026, 0.026, 0.26, 2.4], "900 K": [0.0019, 0.019, 0.19, 1.8]}, "conductivity_over_relaxation_time_by_axis_1e18_per_ohm_m_s": {"best conducting": {"300 K": [0.0094, 0.094, 0.93, 8.4], "600 K": [0.006, 0.06, 0.6, 5.5], "900 K": [0.0042, 0.042, 0.42, 3.9]}, "second": {"300 K": [0.0014, 0.014, 0.13, null], "600 K": [null, null, null, null], "900 K": [null, null, null, null]}, "third": {"300 K": [0.001, 0.01, 0.1, 0.96], "600 K": [null, null, null, null], "900 K": [null, null, null, null]}}, "fermi_level_below_the_valence_band_top_eV": {"300 K": [-0.17, -0.11, -0.05, 0.02], "600 K": [-0.39, -0.27, -0.15, -0.03], "900 K": [-0.64, -0.46, -0.28, -0.1]}, "conductivity_mass_in_electron_masses": {"300 K": [7.2, 7.2, 7.3, 8.1], "600 K": [11, 11, 11, 12], "900 K": [15, 15, 15, 16]}, "seebeck_mass_in_electron_masses": {"300 K": [7.5, 7.5, 7.5, 7.2], "600 K": [6.3, 6.3, 6.3, 6.1], "900 K": [5.6, 5.6, 5.6, 5.4]}, "highest_power_factor_over_relaxation_time_1e10_W_per_m_K2_s": {"300 K": 9.9, "600 K": 13, "900 K": 12}, "doping_at_that_power_factor_per_cm3": {"300 K": 9e+20, "600 K": 1e+21, "900 K": 1e+21}, "seebeck_coefficient_at_that_power_factor_microvolt_per_K": {"300 K": 174, "600 K": 228, "900 K": 263}, "gap_of_these_bands_eV": 6.27}, "ground_state": {"method": "r²SCAN", "program": "dft", "energy_above_hull_meV_per_atom": 1, "magnetic_order": "none"}, "notes_on_the_results": {"notes": ["The holes are so heavy that they may hop rather than move in bands, which the calculation assumes.", "The bands are r²SCAN's, corrected by a fit to HSE06's own levels at 36 k-points. Near the edges the fit misses a point that is left out of it by about 2 meV, on average.", "The bands have a gap of 6.27 eV, against a gap of 5.22 eV in r²SCAN with spin–orbit coupling.", "Within 0.3 eV of their top, the valence bands have maxima at the zone-boundary point k = (0, 0, 0.5) (one valley), at the zone-boundary point k = (0.5, 0.5, −0.5) (one valley, 0.04 eV lower), at the zone-boundary point k = (0, 0, 0.5) (one valley, 0.09 eV lower), at Γ (one valley, 0.15 eV lower) and further off at other points. Here k is in the reciprocal axes of the conventional cell. Valleys with a barrier of under 15 meV between them count as one. Where two bands cross, the interpolation can make the crossing look like a valley.", "The sums count the calculated bands' states within 1.2 eV of the band edges, with BoltzTraP2's limit on the Fermi function's argument (fd._FD_XMAX) set to 60. For the second set, our script finds the mean squared velocity at each energy in bins of 0.005 meV, on up to eight randomly shifted k-meshes.", "BoltzTraP2 interpolated the bands from 1,478 k-points that symmetry leaves distinct, and misses further points near the edges by about 1 meV. The crystal's lattice planes lie up to 8.2 Å apart, so each k-point near a band edge was put on a line of 16 across the zone, at right angles to those planes. As a check, the sums were repeated with lines of half as many, with other random shifts. That changes the given tables of Seebeck coefficients and conductivities by 5% or less, with a coefficient's size taken as at least 86 μV/K and at most 500. Any that it changes by over 5%, or doesn't give, is null, as is an axis's coefficient wherever its conductivity is. So is any mass or power factor that rests on one, or itself changes by over 10%, or whose best doping isn't settled.", "The highest power factor is sought among the dopings of 10¹⁷ to 10²¹ per cm³ that give the coefficient the carriers' own sign, and leave the Fermi level within 0.5 eV of the gap. At 600 and 900 K it is still rising at one of those limits."]}, "run_times": {"this_property": ["r²SCAN+SOC single point with band energies, 4 runs (24 atoms, 24 k-points): from 23 s (bands at 6 k-points) to 82 s (bands at 80 k-points) on 16 vCPUs (AMD EPYC), summing to 3.3 min.", "Gaussian-process model of a hybrid's correction to the bands, 3 runs: 1 to 2 s each on 4 vCPUs (Intel Xeon), summing to 5 s.", "HSE06+SOC single point with band energies, 3 runs (24 atoms, 12 k-points, light settings): from 2.2 min (bands at 9 k-points) to 3.4 min (bands at 12 k-points) on 32 vCPUs, summing to 8.0 min.", "r²SCAN+SOC single point with band energies, 15 runs (24 atoms, 24 k-points): from 1.9 min to 22 min (both of those: bands at 92 k-points) on 16 vCPUs (Intel Xeon), summing to 61 min.", "BoltzTraP2, band interpolation and Boltzmann transport, 2 runs (24 atoms, 38 bands): 42 s (730 irreducible k-points) and 79 s (1,478 irreducible k-points) on 4 vCPUs.", "BoltzTraP2, band interpolation and search for valleys (24 atoms, 38 bands, 107 irreducible k-points): 5 s on 4 vCPUs (AMD EPYC).", "Together these used 22 vCPU-hours."]}}